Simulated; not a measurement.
{"formula": "BaSb2F12", "space_group": "P-1", "property": "Seebeck coefficient against doping and temperature", "of": {"carriers": "holes"}, "method": {"name": "Boltzmann equation at a constant relaxation time, on HSE06's bands with spin–orbit coupling, as our own script fitted them to its levels and r²SCAN's", "program": "The DFT code and BoltzTraP2 26.3.1", "known_error": "In our only tests with gaps over 1 eV in r²SCAN, on three oxides and TiCoSb, whose gaps reach 2.2 eV, it fell short of all 14 measured coefficients, typically by a third. Our checks add no k-points between the lines that a note describes, so a value can occasionally be off by several times what they show, above all where many bands cross near an edge, as in a supercell."}, "notes": ["Each mass is that of one parabolic band with as many holes and the same conductivity or Seebeck coefficient.", "The values without an axis are for grains of all orientations side by side. In so low a symmetry the axes are the conductivity's principal ones, which are found anew at each doping and temperature.", "While one sign of carrier conducts, the coefficient depends on how the relaxation time changes with energy, and not on its length. The second set of values has scattering in proportion to the density of states, which in doped crystals missed measurements by more, nearly always falling short, and sometimes had the wrong sign.", "Doping only moves the Fermi level in the static crystal's bands, which is crude at 10²¹ per cm³. Phonon drag and polarons are left out, and whether the crystal can be so doped or so heated isn't calculated.", "The remaining notes are on the crystal's structure and ground state.", "The gap of a halide in r²SCAN+rVV10 is typically 25 to 35% too narrow, by our tests."], "caution": "Some of these results are doubtful; see the notes after them.", "structure": {"cell": {"a": 4.916, "b": 4.924, "c": 8.864, "alpha": 101.96, "beta": 91.98, "gamma": 96.94}, "sites": [["Ba", "1a", 0, 0, 0], ["Sb", "2i", 0.4023, 0.3105, 0.7181], ["F", "2i", 0.1253, 0.4637, 0.8501], ["F", "2i", 0.1724, 0.9657, 0.7027], ["F", "2i", 0.2405, 0.4017, 0.547], ["F", "2i", 0.3116, 0.8524, 0.3812], ["F", "2i", 0.3781, 0.336, 0.2176], ["F", "2i", 0.4593, 0.7797, 0.092]], "relaxed_in": "r²SCAN+rVV10", "starting_structure": "a calculated one from the Materials Project"}, "values": {"net_doping_per_cm3": [1e+18, 1e+19, 1e+20, 1e+21], "seebeck_coefficient_microvolt_per_K": {"300 K": [814, 616, 418, 222], "600 K": [885, 687, 489, 291], "900 K": [924, 726, 527, 329]}, "seebeck_coefficient_with_scattering_by_density_of_states_microvolt_per_K": {"300 K": [769, 570, 372, 179], "600 K": [861, 662, 464, 268], "900 K": [918, 720, 522, 325]}, "seebeck_coefficient_by_axis_microvolt_per_K": {"best conducting": {"300 K": [801, 603, 404, 207], "600 K": [861, 662, 464, 266], "900 K": [899, 700, 502, 304]}, "second": {"300 K": [839, 641, 443, 253], "600 K": [912, 713, 515, 317], "900 K": [939, 740, 542, 343]}, "third": {"300 K": [883, 685, 487, 293], "600 K": [962, 764, 566, 368], "900 K": [991, 793, 594, 396]}}, "conductivity_over_relaxation_time_1e18_per_ohm_m_s": {"300 K": [0.0014, 0.014, 0.14, 1.3], "600 K": [0.00084, 0.0084, 0.084, 0.81], "900 K": [0.00062, 0.0062, 0.062, 0.6]}, "conductivity_over_relaxation_time_by_axis_1e18_per_ohm_m_s": {"best conducting": {"300 K": [0.0031, 0.031, 0.31, 2.8], "600 K": [0.0016, 0.016, 0.15, 1.5], "900 K": [0.001, 0.01, 0.1, 0.97]}, "second": {"300 K": [0.00098, 0.0098, 0.098, 0.92], "600 K": [0.00072, 0.0072, 0.072, 0.71], "900 K": [0.00058, 0.0058, 0.058, 0.58]}, "third": {"300 K": [0.00023, 0.0023, 0.023, 0.23], "600 K": [0.00025, 0.0025, 0.025, 0.25], "900 K": [0.00026, 0.0026, 0.026, 0.26]}}, "fermi_level_below_the_valence_band_top_eV": {"300 K": [-0.19, -0.13, -0.07, -0.01], "600 K": [-0.44, -0.33, -0.21, -0.08], "900 K": [-0.71, -0.53, -0.35, -0.17]}, "conductivity_mass_in_electron_masses": {"300 K": [19, 19, 20, 21], "600 K": [34, 34, 34, 35], "900 K": [46, 46, 46, 47]}, "seebeck_mass_in_electron_masses": {"300 K": [12, 12, 12, 12], "600 K": [10, 10, 10, 10], "900 K": [9.3, 9.3, 9.3, 9.2]}, "highest_power_factor_over_relaxation_time_1e10_W_per_m_K2_s": {"300 K": 6.6, "600 K": 6.8, "900 K": 6.5}, "doping_at_that_power_factor_per_cm3": {"300 K": 1e+21, "600 K": 1e+21, "900 K": 1e+21}, "seebeck_coefficient_at_that_power_factor_microvolt_per_K": {"300 K": 222, "600 K": 291, "900 K": 329}, "gap_of_these_bands_eV": 7.39}, "ground_state": {"method": "r²SCAN+rVV10", "program": "dft", "energy_above_hull_meV_per_atom": 0, "magnetic_order": "none"}, "notes_on_the_results": {"notes": ["The holes are so heavy that they may hop rather than move in bands, which the calculation assumes.", "The bands are r²SCAN's, corrected by a fit to HSE06's own levels at 44 k-points. Near the edges the fit misses a point that is left out of it by about 3 meV, on average.", "The bands have a gap of 7.39 eV, against a gap of 5.92 eV in r²SCAN with spin–orbit coupling.", "Within 0.3 eV of their top, the valence bands have maxima at Γ (one valley), at a point near k = (0.39, 0.11, −0.17) (2 valleys, 0.07 eV lower), at the zone-boundary point k = (0, 0.5, −0.5) (one valley, 0.09 eV lower), at Γ (one valley, 0.13 eV lower) and further off at other points. Here k is in the reciprocal axes of the conventional cell. Valleys with a barrier of under 15 meV between them count as one. Where two bands cross, the interpolation can make the crossing look like a valley.", "The sums count the calculated bands' states within 1.2 eV of the band edges, with BoltzTraP2's limit on the Fermi function's argument (fd._FD_XMAX) set to 60. For the second set, our script finds the mean squared velocity at each energy in bins of 0.005 meV, on up to eight randomly shifted k-meshes.", "BoltzTraP2 interpolated the bands from 1,204 k-points that symmetry leaves distinct, and misses further points near the edges by about 1 meV. The crystal's lattice planes lie up to 8.7 Å apart, so each k-point near a band edge was put on a line of 16 across the zone, at right angles to those planes. As a check, the sums were repeated with lines of half as many, and with a Fourier series that is smoother from one line to the next, each time with other random shifts. That changes the given tables of Seebeck coefficients and conductivities by 3% or less, with a coefficient's size taken as at least 86 μV/K and at most 500.", "The highest power factor is sought among the dopings of 10¹⁷ to 10²¹ per cm³ that give the coefficient the carriers' own sign, and leave the Fermi level within 0.5 eV of the gap. At 300, 600 and 900 K it is still rising at one of those limits.", "The remaining notes are on the crystal's structure and ground state.", "The crystal's relaxation began in space group P1 with 15 atoms in the primitive cell, and ended within 0.03 Å of the higher symmetry of space group P-1."]}, "run_times": {"this_property": ["r²SCAN single point (15 atoms, 48 k-points): 14 s on 4 vCPUs (AMD EPYC).", "r²SCAN single point (15 atoms, 192 k-points): 14 s on 16 vCPUs (AMD EPYC).", "r²SCAN single point with band energies (15 atoms, 48 k-points, bands at 184 k-points): 17 s on 16 vCPUs (AMD EPYC).", "r²SCAN single point with band energies (15 atoms, 48 k-points, bands at 37 k-points): 22 s on 4 vCPUs (AMD EPYC).", "r²SCAN+SOC single point with band energies, 12 runs (15 atoms, 48 k-points): from 25 s (bands at 14 k-points) to 3.9 min (bands at 115 k-points) on 16 vCPUs, summing to 28 min.", "Gaussian-process model of a hybrid's correction to the bands, 3 runs: 2 s each on 4 vCPUs (AMD EPYC), summing to 6 s.", "HSE06+SOC single point with band energies, 2 runs (15 atoms, 24 k-points, light settings): 5.2 min (bands at 18 k-points) and 5.4 min (bands at 12 k-points) on 16 vCPUs (AMD EPYC).", "BoltzTraP2, band interpolation and Boltzmann transport, 3 runs (15 atoms, 20 bands): from 35 s (604 irreducible k-points) to 49 s (1,204 irreducible k-points) on 4 vCPUs (Intel Xeon), summing to 2.2 min.", "BoltzTraP2, band interpolation and search for valleys (15 atoms, 20 bands, 171 irreducible k-points): 2 s on 4 vCPUs (Intel Xeon).", "Together these used 11 vCPU-hours."]}}